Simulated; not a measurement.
{"material": "Au₇In₃ with Bi on 5 of 18 In sites", "family": "alloyed compounds of solder joints and wire bonds", "design": {"compound": "Au7In3", "pad_additive": "none", "pad_percent": 40, "solder_additive": "Bi", "solder_percent": 30}, "formula": "Au42In13Bi5", "started_from": "a measured structure of the plain compound (Journal of the Less Common Metals, 1975; Crystallography Open Database 1510587)", "space_group_of_that_start": "P-3", "method": "r²SCAN, at 0 K, with the cell and atoms relaxed and without spin–orbit coupling", "check_against_measurements": {"summary": "For plain compounds the change of volume passed its check against diffraction, where differences between two missed by 1.6 percentage points (root mean square, 106 crystals), or 2.1 for those of Fe and Co (19). So did an additive's effect on it in alloys without Fe or Co, missing by 0.8 in 10 series. The heat was compared with calorimetry on 52 crystals, and on 11 additions, whose effects it missed by 3.7 kJ for each mole of atoms, against a bar of 2.5, and the energy above rivals is unchecked.", "properties": {"change of volume": {"bar": "missed, with an error in an additive's effect of 1.01 percentage points in alloys with Fe or Co, the only ones that missed, against a bar of 1 and 1.7 for predicting no change", "least_change_taken_as_resolved": "2.2 percentage points"}, "heat of reaction": {"bar": "missed, with an error in a change of 11 kJ for each mole of atoms, against a bar of 8 and 27 for predicting no change", "least_change_taken_as_resolved": "11.1 kJ/mol of atoms"}}}, "warnings": "The compound is in the lowest of the ordered structures that were tried, which isn't always the one that is known, and it may form only when hot or under pressure. Most measured compounds of Cu, Ni, Fe and Co give out more heat than is calculated, so a positive heat needn't mean that one doesn't form. The rivals are the elements and a list of binary compounds, calculated in the same way, with no solid solutions or ternary compounds. Phonons aren't tested.", "volume_change_on_forming_from_the_solid_elements_percent": -4.79, "heat_of_formation_kJ_per_mole_of_atoms": -9.59, "energy_above_its_rivals_kJ_per_mole_of_atoms": 2.34, "rivals_lowest_mixture_by_shares_of_the_atoms": {"Bi": 0.083, "Au10In3": 0.843, "Au7In3": 0.074}, "largest_move_of_an_atom_on_relaxing_angstrom": 0.85, "largest_strain_of_the_cells_shape_percent": 1.8, "passes_the_test_of_stability": false, "test_of_stability": "On relaxing, no atom moves by over 0.6 Å and the cell's shape strains by at most 12%. The crystal also lies at most 5 kJ for each mole of atoms above its rivals, or, if the compound without additives already lies above its own rivals, at most 5 kJ more than that.", "volume_cubic_angstrom_per_atom": 20.032, "density_g_per_cm3": 14.935, "structure_before_relaxing": {"cell_angstrom": [[8.7833, 0.0, 0.0], [0.0, 12.6088, 0.0], [0.0, -6.3044, 10.9195]], "symbols": ["Au", "Au", "Au", "Au", "Au", "Au", "Au", "Au", "Au", "Au", "Au", "Au", "Au", "Au", "Au", "Au", "Au", "Au", "Au", "Au", "Au", "Au", "Au", "Au", "Au", "Au", "Au", "Au", "Au", "Au", "Au", "Au", "Au", "Au", "Au", "Au", "Au", "Au", "Au", "Au", "Au", "Au", "In", "In", "In", "In", "In", "In", "Bi", "In", "Bi", "In", "Bi", "In", "In", "Bi", "In", "Bi", "In", "In"], "fractional_positions": [[0.0, 0.0, 0.0], [0.5, 0.0, 0.0], [0.175, 0.33333, 0.66667], [0.825, 0.66667, 0.33333], [0.688, 0.33333, 0.66667], [0.312, 0.66667, 0.33333], [0.425, 0.013, 0.233], [0.575, 0.987, 0.767], [0.425, 0.767, 0.78], [0.575, 0.233, 0.22], [0.425, 0.22, 0.987], [0.575, 0.78, 0.013], [0.083, 0.037, 0.244], [0.917, 0.963, 0.756], [0.083, 0.756, 0.793], [0.917, 0.244, 0.207], [0.083, 0.207, 0.963], [0.917, 0.793, 0.037], [0.629, 0.087, 0.445], [0.371, 0.913, 0.555], [0.629, 0.555, 0.642], [0.371, 0.445, 0.358], [0.629, 0.358, 0.913], [0.371, 0.642, 0.087], [0.294, 0.108, 0.471], [0.706, 0.892, 0.529], [0.294, 0.529, 0.637], [0.706, 0.471, 0.363], [0.294, 0.363, 0.892], [0.706, 0.637, 0.108], [0.126, 0.108, 0.686], [0.874, 0.892, 0.314], [0.126, 0.314, 0.422], [0.874, 0.686, 0.578], [0.126, 0.578, 0.892], [0.874, 0.422, 0.108], [0.794, 0.139, 0.704], [0.206, 0.861, 0.296], [0.794, 0.296, 0.435], [0.206, 0.704, 0.565], [0.794, 0.565, 0.861], [0.206, 0.435, 0.139], [0.754, 0.022, 0.186], [0.246, 0.978, 0.814], [0.754, 0.814, 0.836], [0.246, 0.186, 0.164], [0.754, 0.164, 0.978], [0.246, 0.836, 0.022], [0.956, 0.14, 0.498], [0.044, 0.86, 0.502], [0.956, 0.502, 0.642], [0.044, 0.498, 0.358], [0.956, 0.358, 0.86], [0.044, 0.642, 0.14], [0.457, 0.167, 0.694], [0.543, 0.833, 0.306], [0.457, 0.306, 0.473], [0.543, 0.694, 0.527], [0.457, 0.527, 0.833], [0.543, 0.473, 0.167]]}, "structure_after_relaxing": {"cell_angstrom": [[8.7776, 0.0485, -0.1049], [0.0682, 12.4786, 0.1044], [-0.1645, -6.1467, 10.9238]], "symbols": ["Au", "Au", "Au", "Au", "Au", "Au", "Au", "Au", "Au", "Au", "Au", "Au", "Au", "Au", "Au", "Au", "Au", "Au", "Au", "Au", "Au", "Au", "Au", "Au", "Au", "Au", "Au", "Au", "Au", "Au", "Au", "Au", "Au", "Au", "Au", "Au", "Au", "Au", "Au", "Au", "Au", "Au", "In", "In", "In", "In", "In", "In", "Bi", "In", "Bi", "In", "Bi", "In", "In", "Bi", "In", "Bi", "In", "In"], "fractional_positions": [[-0.04631, -0.01001, 0.0002], [0.57124, 0.00726, -0.01323], [0.26535, 0.32847, 0.64133], [0.81673, 0.67296, 0.34826], [0.68963, 0.33839, 0.66385], [0.28641, 0.65331, 0.31472], [0.43992, -0.00108, 0.18109], [0.5606, 0.98298, 0.75035], [0.44048, 0.7916, 0.79947], [0.57836, 0.23212, 0.2226], [0.43365, 0.23265, 1.01447], [0.55551, 0.76468, 0.00952], [0.10684, -0.00086, 0.21176], [0.87859, 0.94492, 0.75634], [0.09482, 0.7879, 0.78367], [0.91727, 0.24612, 0.19118], [0.09202, 0.191, 0.98531], [0.8901, 0.80154, 0.06453], [0.65757, 0.104, 0.45002], [0.31592, 0.9195, 0.57879], [0.61407, 0.56443, 0.6557], [0.36025, 0.4399, 0.33825], [0.63369, 0.36735, 0.92696], [0.34364, 0.63155, 0.07513], [0.33186, 0.11285, 0.41486], [0.69846, 0.91438, 0.52805], [0.28697, 0.5716, 0.69025], [0.70875, 0.46339, 0.35601], [0.31613, 0.30184, 0.84915], [0.70311, 0.63612, 0.11715], [0.09141, 0.1024, 0.72046], [0.86233, 0.89362, 0.32406], [0.15014, 0.31619, 0.41465], [0.87641, 0.65922, 0.57422], [0.09577, 0.60542, 0.91259], [0.87593, 0.43798, 0.12008], [0.76644, 0.15143, 0.72294], [0.18221, 0.88475, 0.35513], [0.82127, 0.27934, 0.41457], [0.20064, 0.67589, 0.54119], [0.7673, 0.57103, 0.87143], [0.20602, 0.43185, 0.09378], [0.76388, 0.0351, 0.20604], [0.26807, 0.99678, 0.83465], [0.76333, 0.7861, 0.8365], [0.25227, 0.18425, 0.17683], [0.75729, 0.1758, 0.96513], [0.24479, 0.82414, -0.00028], [1.01064, 0.13953, 0.50485], [0.0088, 0.85372, 0.52764], [0.97046, 0.48261, 0.64984], [0.03772, 0.48824, 0.34343], [0.97625, 0.36182, 0.86775], [0.03473, 0.66291, 0.16464], [0.45958, 0.1392, 0.64007], [0.50884, 0.8466, 0.3032], [0.49169, 0.33821, 0.47718], [0.53231, 0.69723, 0.52139], [0.45291, 0.50396, 0.83955], [0.52901, 0.48383, 0.17077]]}, "additives_sites": "One ordered arrangement, the lowest that the learned potential PET-MAD found on relaxing candidates. It also gave the starting volume.", "unused_percentage": "Where the design's additive is \"none\", nothing is added, and the percentage beside it has no effect.", "run_times": ["search of arrangements with the learned potential PET-MAD (60 atoms): 397 s on 16 vCPUs (AMD EPYC).", "r²SCAN relaxation of the cell (60 atoms): 5,059 s on 16 vCPUs (Intel Xeon).", "r²SCAN relaxation of the cell, 7 runs (60 atoms): 4,880 to 5,339 s each on 60 vCPUs (AMD EPYC, Intel Xeon).", "r²SCAN bands in the DFT code (60 atoms): 318 s on 60 vCPUs (AMD EPYC)."]}